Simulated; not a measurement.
{"formula": "Sc2TaIr9", "space_group": "P4/mmm", "property": "Mössbauer parameters", "of": {"nucleus": "193Ir"}, "method": {"name": "r²SCAN", "program": "dft", "known_error": "These runs use's own PAW data, which differ from the ground state's."}, "notes": ["Spin–orbit coupling is left out, which can move the gradients at and beside Ta and Ir. In our tests it moved some heavy elements' by next to nothing, and Bi's in Bi₂Se₃ by over half."], "caution": "Some of these results are doubtful; see the notes after them.", "structure": {"cell": {"a": 3.911, "c": 11.742}, "sites": [["Sc", "2g", 0, 0, 0.3333], ["Ta", "1a", 0, 0, 0], ["Ir", "1c", 0.5, 0.5, 0], ["Ir", "2e", 0, 0.5, 0.5], ["Ir", "2h", 0.5, 0.5, 0.3324], ["Ir", "4i", 0, 0.5, 0.1622]], "relaxed_in": "r²SCAN", "starting_structure": "a guess, made by putting other elements into another crystal's structure, and relaxing or resizing it with learned potentials"}, "values": {"sites": {"Ir1": {"isomer_shift_mm_per_s": 0.59, "quadrupole_splitting_mm_per_s": -0.08}, "Ir2": {"isomer_shift_mm_per_s": 0.71, "quadrupole_splitting_mm_per_s": -1.18, "Vzz_1e21_V_per_m2": -7.3, "asymmetry": 0.53, "Vzz_axis": "at right angles to c"}, "Ir3": {"isomer_shift_mm_per_s": 0.62, "quadrupole_splitting_mm_per_s": -1.07, "Vzz_1e21_V_per_m2": -6.95, "asymmetry": 0, "Vzz_axis": "along c"}, "Ir4": {"isomer_shift_mm_per_s": 0.6, "quadrupole_splitting_mm_per_s": -0.57, "Vzz_1e21_V_per_m2": -3.66, "asymmetry": 0.28, "Vzz_axis": "at right angles to c"}}, "mean_isomer_shift_mm_per_s": 0.63}, "ground_state": {"method": "r²SCAN", "program": "dft", "energy_above_hull_meV_per_atom": 9, "magnetic_order": "none"}, "notes_on_the_results": {"notes": ["The parameters are for atoms at rest. Velocities are for the γ ray of 73 keV. The splitting has the sign of eQVzz, for the ground level's tabulated quadrupole moment Q of +751 mb (Stone, IAEA, INDC(NDS)-0833, 2021). A site's number counts its element's sites in the structure's order.", "At Ir1, a coarser mesh of k-points changes the quadrupole splitting by 0.03 mm/s.", "So its gradient, in 10²¹ V/m², isn't given as a value: Vzz = −0.53 along c and η = 0.", "At Ir2, a coarser mesh of k-points changes the quadrupole splitting by 0.10 mm/s.", "At Ir3, a coarser mesh of k-points changes the quadrupole splitting by 0.08 mm/s.", "At Ir4, a coarser mesh of k-points changes the quadrupole splitting by 0.03 mm/s.", "By Löwdin's projections in the DFT code, Ir2's d orbitals hold 7.96 electrons, and dxy + dx²−y² − (dxz + dyz)/2 − dz² is +0.14, with z along the axis of Vzz; Ir3's d orbitals hold 7.97 electrons, and dxy + dx²−y² − (dxz + dyz)/2 − dz² is +0.14, with z along the axis of Vzz; Ir4's d orbitals hold 7.92 electrons, and dxy + dx²−y² − (dxz + dyz)/2 − dz² is +0.09, with z along the axis of Vzz. These counts move charge from anions to cations, so they compare only between sites with like neighbours, and to about 0.03 electron. A positive imbalance makes Vzz more positive, but uneven p orbitals, which aren't counted, often outweigh it.", "The isomer shift is against Ir metal, from the density at the nucleus by a straight line that is fitted to the measured shifts of 7 sites. So few sites make the known error itself unsure, and five of them are complex ions, which we calculated in salts of our own choice."]}, "run_times": {"this_property": ["r²SCAN single point with electric field gradients (12 atoms, 1,024 k-points): 81 s on 4 vCPUs (Intel Xeon).", "r²SCAN single point with electric field gradients on a coarser k-mesh as a check (12 atoms, 486 k-points): 33 s on 4 vCPUs (Intel Xeon).", "r²SCAN single point (12 atoms, 486 k-points): 34 s on 4 vCPUs (AMD EPYC).", "Together these used 9.9 vCPU-minutes."]}}